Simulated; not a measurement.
{"formula": "Ag5(PO4)Se", "space_group": "P4/nmm", "property": "band gap under pressure", "method": {"name": "r²SCAN, from cells of slightly less and more volume with the shape and atoms relaxed, at 0 K", "program": "dft", "known_error": "In our tests of r²SCAN on nine mostly stiff crystals without moments, the gap's dE/d ln V was on average 1.0 eV from the measured one and its dE/dP 7 meV per GPa, though a soft crystal's error per GPa can be many times that."}, "notes": ["The remaining notes are on the crystal's structure and ground state.", "r²SCAN puts Cu's and Ag's filled d levels too high, so such a compound's gap is typically 0.8 to 1.5 eV too narrow, and can close."], "caution": "Some of these results are doubtful; see the notes after them.", "structure": {"origin_choice": 2, "cell": {"a": 6.872, "c": 7.29}, "sites": [["Ag", "2c", 0.25, 0.25, 0.0308], ["Ag", "8j", 0.032, 0.032, 0.3053], ["P", "2a", 0.75, 0.25, 0], ["O", "8i", 0.25, 0.5656, 0.8775], ["Se", "2c", 0.25, 0.25, 0.5082]], "relaxed_in": "r²SCAN", "starting_structure": "a calculated one from the Materials Project"}, "values": {"gap_slope_with_pressure_meV_per_GPa": -8.0, "gap_slope_with_log_volume_eV": 0.55, "least_direct_gap_slope_with_log_volume_eV": -0.41, "hydrostatic_bulk_modulus_GPa": 69.7}, "ground_state": {"method": "r²SCAN", "program": "dft", "energy_above_hull_meV_per_atom": 0, "band_gap_eV": 0.62, "magnetic_order": "none"}, "notes_on_the_results": {"notes": ["With 2% less and more volume (steps of 0.02 in ln V), and the shape and atoms relaxed, the pressure changes by +1.49 and −1.30 GPa, which is a bulk modulus of 69.7 GPa. Each 1% of volume changes a by 0.38% and c by 0.23%.", "The r²SCAN gap changes by −10 meV when squeezed and by +12 meV when stretched, so dE/d ln V is 0.55 eV and dE/dP is −8.0 meV per GPa.", "The least direct gap changes by +9 meV when squeezed and by −7 meV when stretched, so its dE/d ln V is −0.41 eV and its dE/dP is 5.9 meV per GPa.", "A slope of under 1 eV in the volume is within the method's error, so even its sign is unsure."]}, "run_times": {"this_property": ["r²SCAN relaxation in a fixed cell, 7 runs (22 atoms, 108 k-points): from 14 s (2 steps) to 26 s (4 steps) on 16 vCPUs (AMD EPYC), summing to 2.2 min.", "r²SCAN single point with band energies, 3 runs (22 atoms, 108 k-points, bands at 30 k-points): 12 to 13 s each on 16 vCPUs (AMD EPYC), summing to 37 s.", "Together these used 45 vCPU-minutes."]}}